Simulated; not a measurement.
{"formula": "GaP", "space_group": "F-43m", "property": "a dopant's or impurity's charge states, levels and formation energy", "of": {"defect": "interstitial W"}, "series": ["Guests between the atoms in GaP (F-43m)", "W between the atoms in different crystals"], "results": {"r²SCAN": {"method": {"name": "r²SCAN supercell at one k-point, searched from several starting structures in PBEsol, with more supplied afterwards, corrected for its size, and set against HSE06's band edges, with the energies of the states that are stable or nearly so from a larger supercell of 128 atoms", "program": "VASP 6.6.1 for the supercells and the alignment of the band edges, and our DFT code for the host's permittivities, gap in HSE06 and competing phases, with our own scripts for the search, the relaxations and the size correction", "known_error": "As it's run here, against 10 measured levels of interstitials (all in Si or Ge), this method was 0.08 eV off on average, or 7% of the gap (18% at worst), where guessing mid-gap is 27% off. Any that it didn't find in the gap (2) count as at its edge. That passed our mark. As it's run here, against 33 measured levels of 4d and 5d metals on a site (21 in Si or Ge), this method was 0.18 eV off on average, or 14% of the gap (35% at worst), and mostly too high, where guessing mid-gap is 26% off. Any that it didn't find in the gap (5) count as at its edge. That passed our mark. The tests of the method as it's run here weren't blind: the calculation, and our rules for which values count, were refined after results on those cases had been seen, though nothing was fitted to them. Formation energies were checked only for 8 interstitial 3d metals in Si, and were 0.43 eV (16%) from measured ones on average, and mostly too low.", "formation_energies": "They are VASP's, all lowered by 0.02 eV, which is our DFT code's difference from it on single points at a charge of 0, each with its own elements. That is because VASP's PAW files here are lighter."}, "values": {"host_band_gap_in_HSE06_eV": 2.26, "stable_charges": [2, 1, 0], "transition_levels": [{"charges": "+2/+1", "above_valence_band_eV": 0.52, "below_conduction_band_eV": 1.74}, {"charges": "+1/0", "above_valence_band_eV": 1.04, "below_conduction_band_eV": 1.22}], "formation_energy_with_fermi_level_at_valence_band_top_eV": {"+4": 3.96, "+3": 3.45, "+2": 3.42, "+1": 3.94, "0": 4.98, "-1": 7.6, "-2": 10.37}, "formation_energy_with_fermi_level_in_mid_gap_eV": 4.98, "growth_for_these_energies": {"favours_the_defect": "most", "chemical_potentials_from_elements_at_0_K_eV": {"W": 0.0}, "in_equilibrium_with": ["elemental W"]}, "unpaired_electrons": {"+2": 2, "+1": 1, "0": 0}, "capture_of_a_carrier": {"charge_before": 1, "captures": "electron", "zero_phonon_line_eV": 1.22, "relaxation_energy_eV": 0.17, "mean_phonon_energy_meV": 30, "huang_rhys_factor": 5.6, "classical_barrier_to_nonradiative_capture_eV": 1.66, "emission_peak_if_radiative_eV": 1.06, "emission_width_at_300_K_eV": 0.23}}, "bader_charges": {"method": "Bader's partition of r²SCAN's density in our DFT code, on VASP's structures and spins, in units of e. They are usually much smaller than formal charges.", "by_the_cell's_charge": {"+2": {"guest": 0.8, "nearest_neighbours": [{"element": "Ga", "count": 4, "mean_charge": 0.86, "in_the_perfect_crystal": 0.92}, {"element": "P", "count": 6, "mean_charge": -0.93, "in_the_perfect_crystal": -0.92}]}, "+1": {"guest": 0.65, "nearest_neighbours": [{"element": "Ga", "count": 4, "mean_charge": 0.85, "in_the_perfect_crystal": 0.92}, {"element": "P", "count": 6, "mean_charge": -0.96, "in_the_perfect_crystal": -0.92}]}, "0": {"guest": 0.48, "nearest_neighbours": [{"element": "Ga", "count": 4, "mean_charge": 0.84, "in_the_perfect_crystal": 0.92}, {"element": "P", "count": 6, "mean_charge": -0.98, "in_the_perfect_crystal": -0.92}]}}}, "second_code": {"method": "Our DFT code repeated the stable states in r²SCAN as single points on VASP's structures and spins, with its own PAW files and its own energies of the elements. It then searched each for a lower electronic state, with the spin free and the atoms held. The structures, the band edges, any change in a larger supercell and any hydrogen-like estimate are taken from the first calculation, so those aren't checked.", "levels_above_valence_band": {"(+2/+1)": {"VASP_eV": 0.52, "dft_eV": 0.54, "difference_as_percent_of_the_gap": 0.9}, "(+1/0)": {"VASP_eV": 1.04, "dft_eV": 1.05, "difference_as_percent_of_the_gap": 0.6}}, "formation_energy_from_the_elements_in_mid_gap": {"VASP_eV": 5.0, "dft_eV": 4.98, "difference_as_percent": -0.4}, "search_by_charge": {"+2": "It found no state more than 0.05 eV lower.", "+1": "It found no state more than 0.05 eV lower.", "0": "It found no state more than 0.05 eV lower."}}, "g0w0": {"method": "Our DFT code ran G₀W₀ from r²SCAN, without spin–orbit coupling, on the host's own cell, with a k-mesh of 4×4×4, and on the defect's closed shells, with the supercell's 54 sites and one k-point. A closed shell's quasiparticle gives the level with the atoms held, and our own code corrects that for the cell's size, taking its charge as a point. VASP's energy of the relaxation that follows is added where an electron leaves, and subtracted where one arrives. A level that takes several electrons at once is the mean of its steps. These levels weren't converged in the cell's size or checked against measurements, and a d or f level can depend strongly on the functional from which G₀W₀ starts.", "host's_gap_eV": 2.4, "levels": {"(+1/0)": {"r²SCAN's_level_as_percent_of_HSE06's_gap": 46, "G₀W₀'s_level_above_its_valence_band_eV": 1.15, "as_percent_of_its_gap": 48, "steps": [{"from_charge": 0, "to_charge": 1, "G₀W₀'s_level_with_the_atoms_held_eV": 0.99, "r²SCAN's_relaxation_energy_eV": 0.19, "change_in_a_larger_supercell_eV": -0.03}]}}}}, "HSE06": {"method": {"name": "HSE06 supercell at one k-point, with the atoms relaxed from where r²SCAN left them after a search in PBEsol, and from the structures that were supplied afterwards, and corrected for its size, with r²SCAN's changes of energy in a larger supercell of 128 atoms", "program": "Our DFT code, after the semilocal runs in VASP 6.6.1, with our own scripts for the search, the relaxations and the size correction", "known_error": "As it's run here, against 9 measured levels of interstitials (all in Si or Ge), this method was 0.13 eV off on average, or 12% of the gap (28% at worst), where guessing mid-gap is 26% off. Any that it didn't find in the gap (2) count as at its edge. That missed our pass mark, since it lacked over a fifth of the levels. It gave no value for 1 more. As it's run here, against 33 measured levels of 4d and 5d metals on a site (21 in Si or Ge), this method was 0.12 eV off on average, or 10% of the gap (32% at worst), and mostly too high, where guessing mid-gap is 26% off. Any that it didn't find in the gap (6) count as at its edge. That passed our mark. The tests of the method as it's run here weren't blind: the calculation, and our rules for which values count, were refined after results on those cases had been seen, though nothing was fitted to them."}, "values": {"host_band_gap_eV": 2.26, "stable_charges": [2, 1, 0], "transition_levels": [{"charges": "+2/+1", "above_valence_band_eV": 0.56, "below_conduction_band_eV": 1.7}, {"charges": "+1/0", "above_valence_band_eV": 1.1, "below_conduction_band_eV": 1.16}], "capture_of_a_carrier": {"charge_before": 1, "captures": "electron", "zero_phonon_line_eV": 1.16, "relaxation_energy_eV": 0.17, "mean_phonon_energy_meV": 28, "huang_rhys_factor": 6.0, "classical_barrier_to_nonradiative_capture_eV": 1.46, "emission_peak_if_radiative_eV": 1.0, "emission_width_at_300_K_eV": 0.23}}}, "DD-RSH-CAM": {"method": {"name": "DD-RSH-CAM supercell at one k-point, with the atoms relaxed from where r²SCAN left them after a search in PBEsol, and from the structures that were supplied afterwards, and corrected for its size, with r²SCAN's changes of energy in a larger supercell of 128 atoms", "program": "Our DFT code, after the semilocal runs in VASP 6.6.1, with our own scripts for the search, the relaxations and the size correction", "known_error": "As it's run here, against 9 measured levels of interstitials (all in Si or Ge), this method was 0.23 eV off on average, or 20% of the gap (54% at worst), and mostly too high, where guessing mid-gap is 26% off. Any that it didn't find in the gap (2) count as at its edge. That missed our pass mark, since it lacked over a fifth of the levels. It gave no value for 1 more. As it's run here, against 31 measured levels of 4d and 5d metals on a site (21 in Si or Ge), this method was 0.17 eV off on average, or 13% of the gap (32% at worst), and mostly too high, where guessing mid-gap is 25% off. Any that it didn't find in the gap (6) count as at its edge. That passed our mark. It gave no value for 2 more. The tests of the method as it's run here weren't blind: the calculation, and our rules for which values count, were refined after results on those cases had been seen, though nothing was fitted to them."}, "values": {"host_band_gap_eV": 2.31, "stable_charges": [2, 1, 0], "transition_levels": [{"charges": "+2/+1", "above_valence_band_eV": 0.63, "below_conduction_band_eV": 1.68}, {"charges": "+1/0", "above_valence_band_eV": 1.14, "below_conduction_band_eV": 1.17}], "capture_of_a_carrier": {"charge_before": 1, "captures": "electron", "zero_phonon_line_eV": 1.17, "relaxation_energy_eV": 0.17, "mean_phonon_energy_meV": 28, "huang_rhys_factor": 6.0, "classical_barrier_to_nonradiative_capture_eV": 1.46, "emission_peak_if_radiative_eV": 1.0, "emission_width_at_300_K_eV": 0.23}}}}, "agreement": "The functionals r²SCAN, HSE06 and DD-RSH-CAM agree that this defect can turn positive (a donor level), and that it is stable at a charge of +2, +1 and 0. A level counts here however deep it is, and needn't dope the crystal. Of the levels that can be compared, (+2/+1) differs most: r²SCAN, HSE06 and DD-RSH-CAM put it 23%, 25% and 27% of the way up their gaps, and differ by 4% of the gap. These results aren't independent: they share the structures that were supplied, the hybrids otherwise start from r²SCAN's structures and spins, or from each other's, and try no other charge, and r²SCAN takes HSE06's band edges.", "formation_energy_from_the_elements_in_mid_gap": {"about": "The guest comes from its element at 0 K, and any atom that it replaces returns to its own, so no compound limits their chemical potentials. The Fermi level is in the middle of HSE06's gap, and each method has its own lowest charge there. The elements have r²SCAN's structures and magnetic orders in each method, but for weak moments and moves worth under 0.05 eV, and any change that r²SCAN found in a larger supercell is added in each. Unless it's noted otherwise, the r²SCAN and rev-vdW-DF2 values are VASP's, shifted by our DFT code's difference from it on single points in r²SCAN. The HSE06 value comes from the same code and supercells as its levels, with no dispersion forces. The rev-vdW-DF2 value comes from single points in VASP on r²SCAN's structures and spins, at each charge within 0.5 eV of the lowest in r²SCAN. HSE06's and rev-vdW-DF2's formation energies haven't been checked against measurements. HSE06's value rests on elemental W, and a hybrid is poorly suited to a metal with partly filled d bands.", "r²SCAN": {"program": "VASP, shifted towards our DFT code", "charge": 0, "energy_eV": 4.98}, "HSE06": {"program": "our DFT code", "charge": 0, "energy_eV": 5.02, "by_charge_with_fermi_level_at_valence_band_top_eV": {"+2": 3.36, "+1": 3.92, "0": 5.02}}, "rev-vdW-DF2": {"program": "VASP, shifted towards our DFT code", "charge": 0, "energy_eV": 4.87}, "agreement": {"on_the_sign": "they agree", "spread_eV": 0.15, "spread_as_percent_of_the_mean_size": 3}}, "explaining_quantities": {"about": "These are for the first supercell, and the charges that came out stable, except those whose energy is only an estimate. Each functional relaxes from the last one's structure, and stops once it's predicted to gain under 8 meV more (16 in r²SCAN, after its first step), so distances may be a few hundredths of an Å off its own minimum, or still the last one's. One k-point can split bonds that should be equal, by as much as 6% for a soft centre in a narrow gap, and so a splitting of that size doesn't show a real distortion. A guest's move off its site may be false too. Orbitals are Kohn–Sham ones at the supercell's one k-point, which misses the band edges, and count from that functional's own valence-band top with no correction for the cell's charge, so they aren't transition levels. The nearest atoms needn't all be bonded.", "host_band_edges_on_r²SCAN's_structure_with_the_mean_potentials_aligned": {"r²SCAN": {"valence_band_top_eV": 0.0, "conduction_band_bottom_eV": 1.85}, "HSE06": {"valence_band_top_eV": -0.25, "conduction_band_bottom_eV": 2.01}}, "host_static_permittivity_in_r²SCAN_principal_values": [11.4, 11.4, 11.4], "r²SCAN": {"moments_and_shares": "within VASP's atomic spheres", "by_charge": {"+2": {"nearest_atoms_Å": {"Ga": [2.52, 2.56, 2.59, 2.59], "P": [2.67, 2.68, 2.68, 2.73, 2.74, 2.79]}, "largest_move_of_a_host_atom_Å": 0.24, "the_cell's_moment_μB": 2, "moment_on_the_guest_μB": 1.27, "highest_filled_orbital": {"eV": 0.26, "percent_on_the_guest": 61}, "lowest_empty_orbital": {"eV": 0.8, "percent_on_the_guest": 62}}, "+1": {"nearest_atoms_Å": {"Ga": [2.49, 2.49, 2.59, 2.59], "P": [2.63, 2.73, 2.73, 2.73, 2.73, 2.77]}, "largest_move_of_a_host_atom_Å": 0.24, "the_cell's_moment_μB": 1, "moment_on_the_guest_μB": 0.65, "highest_filled_orbital": {"eV": 0.54, "percent_on_the_guest": 59}, "lowest_empty_orbital": {"eV": 1.13, "percent_on_the_guest": 62}}, "0": {"nearest_atoms_Å": {"Ga": [2.48, 2.49, 2.53, 2.53], "P": [2.72, 2.72, 2.73, 2.73, 2.73, 2.75]}, "largest_move_of_a_host_atom_Å": 0.16, "the_cell's_moment_μB": 0, "highest_filled_orbital": {"eV": 0.81, "percent_on_the_guest": 60}, "lowest_empty_orbital": {"eV": 2.18, "percent_on_the_guest": 24}}}}, "HSE06": {"moments_and_shares": "Hirshfeld's and Voronoi's, in our DFT code", "by_charge": {"+2": {"nearest_atoms_Å": {"Ga": [2.53, 2.58, 2.62, 2.62], "P": [2.66, 2.66, 2.66, 2.71, 2.72, 2.76]}, "largest_move_of_a_host_atom_Å": 0.26, "the_cell's_moment_μB": 2, "moment_on_the_guest_μB": 1.23, "highest_filled_orbital": {"eV": 0.24, "percent_on_the_guest": 41}, "lowest_empty_orbital": {"eV": 1.37, "percent_on_the_guest": 38}}, "+1": {"nearest_atoms_Å": {"Ga": [2.5, 2.5, 2.62, 2.62], "P": [2.63, 2.71, 2.72, 2.72, 2.72, 2.74]}, "largest_move_of_a_host_atom_Å": 0.26, "the_cell's_moment_μB": 1, "moment_on_the_guest_μB": 0.62, "highest_filled_orbital": {"eV": 0.56, "percent_on_the_guest": 39}, "lowest_empty_orbital": {"eV": 1.71, "percent_on_the_guest": 38}}, "0": {"nearest_atoms_Å": {"Ga": [2.5, 2.51, 2.55, 2.55], "P": [2.7, 2.71, 2.71, 2.72, 2.72, 2.74]}, "largest_move_of_a_host_atom_Å": 0.17, "the_cell's_moment_μB": 0, "highest_filled_orbital": {"eV": 0.84, "percent_on_the_guest": 39}, "lowest_empty_orbital": {"eV": 2.63, "percent_on_the_guest": 6}}}}, "DD-RSH-CAM": {"moments_and_shares": "Hirshfeld's and Voronoi's, in our DFT code", "by_charge": {"+2": {"nearest_atoms_Å": {"Ga": [2.53, 2.59, 2.62, 2.63], "P": [2.65, 2.65, 2.66, 2.71, 2.71, 2.75]}, "largest_move_of_a_host_atom_Å": 0.27, "the_cell's_moment_μB": 2, "moment_on_the_guest_μB": 1.26, "highest_filled_orbital": {"eV": 0.25, "percent_on_the_guest": 41}, "lowest_empty_orbital": {"eV": 1.5, "percent_on_the_guest": 37}}, "+1": {"nearest_atoms_Å": {"Ga": [2.51, 2.51, 2.62, 2.62], "P": [2.62, 2.7, 2.71, 2.71, 2.71, 2.74]}, "largest_move_of_a_host_atom_Å": 0.27, "the_cell's_moment_μB": 1, "moment_on_the_guest_μB": 0.64, "highest_filled_orbital": {"eV": 0.55, "percent_on_the_guest": 39}, "lowest_empty_orbital": {"eV": 1.82, "percent_on_the_guest": 37}}, "0": {"nearest_atoms_Å": {"Ga": [2.5, 2.51, 2.55, 2.55], "P": [2.69, 2.7, 2.7, 2.71, 2.71, 2.73]}, "largest_move_of_a_host_atom_Å": 0.18, "the_cell's_moment_μB": 0, "highest_filled_orbital": {"eV": 0.81, "percent_on_the_guest": 39}, "lowest_empty_orbital": {"eV": 2.7, "percent_on_the_guest": 6}}}}}, "structure": {"host": {"relaxed_in": "r²SCAN", "relaxed_by": "our DFT code", "cell": {"a": 5.452}, "sites": [["Ga", "4a", 0, 0, 0], ["P", "4c", 0.25, 0.25, 0.25]], "starting_structure": "a measured one from the Crystallography Open Database"}, "defect_in_r²SCAN": {"supercell_vectors_Å": [[-8.178, 0.0, 8.178], [0.0, 8.178, 8.178], [-8.178, 8.178, 0.0]], "the_16_nearest_atoms_from_the_guest_by_charge_Å": {"+2": [["Ga", -1.44, 1.5, -1.43], ["Ga", 1.44, 1.55, 1.43], ["Ga", -1.54, -1.47, 1.48], ["Ga", 1.49, -1.47, -1.53], ["P", 0.0, -2.67, -0.01], ["P", -0.02, -0.01, 2.68], ["P", 2.68, -0.01, -0.02], ["P", 0.03, -0.02, -2.73], ["P", -2.74, -0.02, 0.02], ["P", 0.0, 2.79, 0.0], ["Ga", 1.37, -4.07, 1.37], ["Ga", 1.37, -1.37, 4.07], ["Ga", 4.07, -1.38, 1.37], ["Ga", -1.39, -4.07, -1.38], ["Ga", -1.39, 1.4, 4.07], ["Ga", 4.08, 1.4, -1.39]], "+1": [["Ga", -1.43, 1.45, -1.43], ["Ga", 1.43, 1.46, 1.42], ["Ga", 1.53, -1.43, -1.53], ["Ga", -1.53, -1.44, 1.52], ["P", 0.0, -2.63, 0.0], ["P", -0.05, -0.02, 2.72], ["P", 2.73, -0.02, -0.05], ["P", -2.73, -0.02, 0.05], ["P", 0.05, -0.02, -2.73], ["P", 0.0, 2.77, 0.0], ["Ga", 1.36, -4.05, 1.36], ["Ga", -1.37, -4.05, -1.36], ["Ga", 1.36, -1.37, 4.08], ["Ga", 4.08, -1.37, 1.36], ["Ga", -4.09, -1.37, -1.36], ["Ga", -1.37, -1.37, -4.09]], "0": [["Ga", -1.43, 1.43, -1.43], ["Ga", 1.44, 1.43, 1.45], ["Ga", -1.45, -1.47, 1.46], ["Ga", 1.46, -1.47, -1.46], ["P", 0.0, 2.72, 0.01], ["P", -2.72, -0.01, 0.02], ["P", 2.73, -0.01, -0.02], ["P", 0.02, -0.02, -2.73], ["P", -0.02, -0.01, 2.73], ["P", 0.0, -2.75, 0.0], ["Ga", 1.37, 4.06, -1.36], ["Ga", -1.36, 4.06, 1.37], ["Ga", -4.06, -1.39, -1.35], ["Ga", -4.07, 1.34, 1.39], ["Ga", 4.07, -1.38, 1.35], ["Ga", -1.35, -1.39, -4.07]]}}}, "notes": {"on all the methods": ["Charges from +6 to −4 were calculated, in a supercell of 54 atoms whose images lie 11.6 Å apart. There, at one mean-value k-point, away from Γ, VASP relaxed 118 defect structures with PBEsol, and then, with r²SCAN, the best at each charge that the defect held. A relaxation stops, often at its first step in the second functional, once it is predicted to gain under 4 meV more in the first or 8 meV in the second (16 after its first step), and that gain is counted. One that runs out of steps may have up to 50 meV left. The size correction (after Kumagai and Oba) uses a static permittivity of 11.4. Of the structures in PBEsol, 60 began from random places, at charges of +3, +2, +1, 0 and −1. Where PBEsol left other forms near the best there, the lowest few were relaxed in r²SCAN too. Last, ten in PBEsol began from the best structure of a nearby charge. That stage found no clearly lower state that is counted. After all that, one more structure was supplied, since other runs of ours suggested a lower state or a further stable charge. At +3 there was one that we had reached by relaxations, at this charge or others, from a starting structure with the guest in a host atom's place and that atom beside it. That one was relaxed in r²SCAN in the first supercell and, if it was sound there, in the larger one, which decides. That lowered r²SCAN's own state by 0.29 eV at +3. Each form that we had reached so was also tried in PBEsol at any nearby charge where it seemed promising, and only the best were supplied.", "But for what was supplied, only its likeliest places and some random ones were calculated, so a lower one may have been missed.", "A guest that takes a host atom's site, and leaves that atom between the others, can count as this defect too, but the search often misses such forms. The values aren't compared with those of the two as separate defects, which may cost less.", "Only the nearest neighbours are listed, so longer bonds may be left out.", "Every value leaves out spin–orbit coupling, which in r²SCAN narrows the host's gap by 0.03 eV (1%). It is strong in the 5d shell of W, so any level or spin that involves that shell is less sure.", "The host was relaxed with its symmetry kept. On a coarser k-mesh that both codes took, VASP's gap with the supercell's PAW files differs from our DFT code's in HSE06 by +0.000 eV (+0.0%), and in DD-RSH-CAM by +0.011 eV (+0.5%).", "DD-RSH-CAM's share of exact exchange comes from the electronic permittivity in r²SCAN, and wasn't made self-consistent. Fitted to the screening in the random-phase approximation on r²SCAN's bands, its inverse range is 1.25 Å⁻¹.", "The search can still miss a lower structure. In 91 settled defects of a random sample, twelve further random starting structures at each charge that they held lowered the least energy at some Fermi level by over 0.1 eV in 11, in r²SCAN's first supercell. The median of those falls was 0.4 eV (17% of the gap), and the largest 1.9 eV. Counting unstable charges too, 27 of 424 states fell by over 0.1 eV. This record's values include no such further random structures.", "To scale any error here, 0.1 eV is 4.4% of this crystal's gap in HSE06. The tests and other runs of ours that the methods' notes cite mostly used earlier builds of the programs."], "on r²SCAN": ["Aligned by the mean electrostatic potential, HSE06's valence-band top lies 0.25 eV below r²SCAN's, and its conduction-band bottom 0.16 eV above r²SCAN's, whose gap is 1.85 eV with the supercell's settings. Unless it is said below, a deep level stays put while those edges move, so its depth changes by that edge's shift.", "With r²SCAN, VASP also relaxed the states that are stable or nearly so in a larger supercell, of 128 atoms whose images lie 15.4 Å apart, and corrected them likewise. That changed their energies by +0.17 eV at +3, −0.03 eV at +2, +0.01 eV at +1 and −0.02 eV at 0. The results include those changes, while the structures and the relaxation that follows a capture are the first cell's. Any other charge takes the change of the nearest one that was repeated. Counting from the valence-band top, the first cell alone gave (+3/+2) at 0.16 eV; (+2/+1) at 0.48 eV; (+1/0) at 1.07 eV.", "No negative state was found to be stable in the gap (though the crossing (0/−1) lies only 0.36 eV inside the conduction band).", "At a charge of +2, with two unpaired electrons and 79% of the atoms' spin on one W, it has 4 Ga at 2.52 to 2.59 Å and 6 P at 2.67 to 2.79 Å. At a charge of +1, with one unpaired electron and 76% of the atoms' spin on one W, it has 4 Ga at 2.49 to 2.59 Å and 6 P at 2.63 to 2.77 Å. At a charge of 0, it has 4 Ga at 2.48 to 2.53 Å and 6 P at 2.72 to 2.75 Å.", "At a charge of +4 it or the atoms near it can rearrange, but the best such structure that was found misses being stable by 0.54 eV where it comes nearest: it has 4 P at 2.31 to 2.37 Å.", "At a charge of +1 the defect can capture an electron from the conduction-band bottom, which frees 1.22 eV. The atoms then move, by 1.8 amu^½ Å in mass-weighted distance, and give 0.17 eV to phonons, so the emission peaks at 1.06 eV. Of that relaxation, 0.04 eV is the correction for the cell's size, mostly for the ions' polarisation beyond it. The motion and its forces are only those within the cell. By the forces that set off that motion, the phonons' mean energy is 30 meV, and so the Huang–Rhys factor is 5.6. That makes the band 0.17 eV wide at half its height in the cold, and 0.23 eV at 300 K. The two states' parabolas cross 1.7 eV up, which is the classical barrier to capture without light. Any error in HSE06's gap passes into these energies. Stiff modes rule the phonons' mean energy, so the Huang–Rhys factor is a lower bound. This isn't the light of a transition within W's own d or f shells, which wasn't calculated. In our tests of an earlier version of this method in GaN, emission peaks were 0.15 to 0.9 eV too low, or 4 to 26% of its gap.", "Where W has a partly filled d or f shell, its levels are less sure, since r²SCAN misplaces such a shell.", "With the Fermi level at the valence-band top, the formation energy is 6.55 eV at a charge of +6, 4.99 eV at +5, 13.08 eV at −3 and 16.06 eV at −4. By these runs those charges are never stable, and in a larger cell the defect may not keep them.", "At a charge of −1, where it isn't stable, the last carriers may be the band's own, which only so small a cell holds near the defect. The size correction reaches 3.0 eV in the first supercell, so the energy at a charge of +4 and +3 is less sure.", "The chemical potentials rest on energies at 0 K in r²SCAN, by our DFT code, of the elements, the host and any competing phases, each relaxed within its symmetry and searched for lower magnetic states in small cells. Those phases were picked from lists of known and predicted crystals by earlier calculations and learned potentials' estimates, so one may have been missed. Unmeasured cells that seem to be only the host with a little of the guest weren't counted."], "on HSE06": ["Our DFT code then relaxed the perfect cell and 13 of the defect's structures in HSE06, on the same lattice. The perfect cell's atoms hardly moved. The valence-band top is the perfect cell's highest level, moved by HSE06's step from its k-point to the true top, and the gap of 2.3 eV is HSE06's by our DFT code.", "At each structure's end our DFT code searched for a lower electronic state, with the net spin free. The atoms were held in that search, so it can miss a state that is lower only once they have moved. For the states that count it found none more than 0.03 eV lower.", "Last, this hybrid relaxed the defect straight from each supplied structure. At +3 that gave the state that counts, whose gain on relaxing is from there.", "With r²SCAN, VASP also relaxed the states that are stable or nearly so in a larger supercell, of 128 atoms whose images lie 15.4 Å apart, and corrected them likewise. That changed their energies by +0.17 eV at +3, −0.03 eV at +2, +0.01 eV at +1 and −0.02 eV at 0. HSE06 wasn't run in that cell, and its energies at those charges are given the same changes. Any other charge takes the change of the nearest one that was repeated.", "As the Fermi level rises through the gap, the defect's charge goes from +2 to +1, then 0. (+2/+1) lies 0.56 eV above the valence-band top and 1.70 eV below the conduction-band bottom. (+1/0) lies 1.10 eV above the valence-band top and 1.16 eV below the conduction-band bottom. No negative state was found to be stable in the gap (though the crossing (0/−1) lies only 0.29 eV inside the conduction band).", "Counting from the valence-band top, the study from r²SCAN's energies, in the same gap, has (+2/+1) at 0.52 eV; (+1/0) at 1.04 eV.", "At a charge of +2, with two unpaired electrons and 61% of the atoms' spin on one W, it has 4 Ga at 2.53 to 2.62 Å and 6 P at 2.66 to 2.76 Å. At a charge of +1, with one unpaired electron and 62% of the atoms' spin on one W, it has 4 Ga at 2.50 to 2.62 Å and 6 P at 2.63 to 2.74 Å. At a charge of 0, it has 4 Ga at 2.50 to 2.55 Å and 6 P at 2.70 to 2.74 Å.", "At a charge of +4 it can rearrange, but the best such structure that was found misses being stable by 0.66 eV where it comes nearest: it has 4 P at 2.31 to 2.38 Å.", "The defect's own relaxation in HSE06 gained 0.01 eV at +6, 0.01 eV at +5, 0.01 eV at +4, 0.00 eV at +3, 0.03 eV at +2, 0.03 eV at +1, 0.02 eV at 0, 0.01 eV at −1, 0.02 eV at −2, 0.01 eV at −3 and 0.02 eV at −4.", "At a charge of +1 the defect can capture an electron from the conduction-band bottom, which frees 1.16 eV. The atoms then move, by 1.8 amu^½ Å in mass-weighted distance, and give 0.17 eV to phonons, so the emission peaks at 1.00 eV. Of that relaxation, 0.04 eV is the correction for the cell's size, mostly for the ions' polarisation beyond it. The motion and its forces are only those within the cell. By the forces that set off that motion, the phonons' mean energy is 28 meV, and so the Huang–Rhys factor is 6.0. That makes the band 0.16 eV wide at half its height in the cold, and 0.23 eV at 300 K. The two states' parabolas cross 1.5 eV up, which is the classical barrier to capture without light. Any error in HSE06's gap passes into these energies. Stiff modes rule the phonons' mean energy, so the Huang–Rhys factor is a lower bound. This isn't the light of a transition within W's own d or f shells, which wasn't calculated. This hybrid's light, as it's calculated here, wasn't checked against measurement.", "Where W has a partly filled d or f shell, its levels are less sure, since its starting structures and spins come mostly from semilocal functionals, and a hybrid too can misplace such a shell."], "on DD-RSH-CAM": ["Our DFT code then relaxed the perfect cell and 13 of the defect's structures in DD-RSH-CAM, on the same lattice. The perfect cell's atoms hardly moved. The valence-band top is the perfect cell's highest level, moved by DD-RSH-CAM's step from its k-point to the true top, and the gap of 2.3 eV is DD-RSH-CAM's by our DFT code. DD-RSH-CAM's share of exact exchange falls from 100% at short range to 11% at long range, which is the inverse of the crystal's electronic permittivity, and is half way between at 0.4 Å.", "At each structure's end our DFT code searched for a lower electronic state, with the net spin free. The atoms were held in that search, so it can miss a state that is lower only once they have moved. For the states that count it found none more than 0.03 eV lower.", "Last, this hybrid relaxed the defect straight from each supplied structure. At +3 that gave the state that counts, whose gain on relaxing is from there.", "With r²SCAN, VASP also relaxed the states that are stable or nearly so in a larger supercell, of 128 atoms whose images lie 15.4 Å apart, and corrected them likewise. That changed their energies by +0.17 eV at +3, −0.03 eV at +2, +0.01 eV at +1 and −0.02 eV at 0. DD-RSH-CAM wasn't run in that cell, and its energies at those charges are given the same changes. Any other charge takes the change of the nearest one that was repeated.", "As the Fermi level rises through the gap, the defect's charge goes from +2 to +1, then 0. (+2/+1) lies 0.63 eV above the valence-band top and 1.68 eV below the conduction-band bottom. (+1/0) lies 1.14 eV above the valence-band top and 1.17 eV below the conduction-band bottom. No negative state was found to be stable in the gap (though the crossing (0/−1) lies only 0.26 eV inside the conduction band).", "Counting from the valence-band top, the study from r²SCAN's energies, in HSE06's gap of 2.3 eV, has (+2/+1) at 0.52 eV; (+1/0) at 1.04 eV. That puts (+2/+1) 1.74 eV and (+1/0) 1.22 eV below HSE06's conduction-band bottom.", "At a charge of +2, with two unpaired electrons and 63% of the atoms' spin on one W, it has 4 Ga at 2.53 to 2.63 Å and 6 P at 2.65 to 2.75 Å. At a charge of +1, with one unpaired electron and 64% of the atoms' spin on one W, it has 4 Ga at 2.51 to 2.62 Å and 6 P at 2.62 to 2.74 Å. At a charge of 0, it has 4 Ga at 2.50 to 2.55 Å and 6 P at 2.69 to 2.73 Å.", "At a charge of +4 it can rearrange, but the best such structure that was found misses being stable by 0.66 eV where it comes nearest: it has 4 P at 2.31 to 2.38 Å.", "The defect's own relaxation in DD-RSH-CAM gained 0.01 eV at +6, 0.01 eV at +5, 0.01 eV at +4, 0.01 eV at +3, 0.05 eV at +2, 0.04 eV at +1, 0.03 eV at 0, 0.03 eV at −1, 0.03 eV at −2, 0.13 eV at −3 and 0.04 eV at −4.", "At a charge of +1 the defect can capture an electron from the conduction-band bottom, which frees 1.17 eV. The atoms then move, by 1.8 amu^½ Å in mass-weighted distance, and give 0.17 eV to phonons, so the emission peaks at 1.00 eV. Of that relaxation, 0.04 eV is the correction for the cell's size, mostly for the ions' polarisation beyond it. The motion and its forces are only those within the cell. By the forces that set off that motion, the phonons' mean energy is 28 meV, and so the Huang–Rhys factor is 6.0. That makes the band 0.16 eV wide at half its height in the cold, and 0.23 eV at 300 K. The two states' parabolas cross 1.5 eV up, which is the classical barrier to capture without light. Any error in DD-RSH-CAM's gap passes into these energies. Stiff modes rule the phonons' mean energy, so the Huang–Rhys factor is a lower bound. This isn't the light of a transition within W's own d or f shells, which wasn't calculated. This hybrid's light, as it's calculated here, wasn't checked against measurement.", "Where W has a partly filled d or f shell, its levels are less sure, since its starting structures and spins come mostly from semilocal functionals, and a hybrid too can misplace such a shell."]}, "run_times": ["HSE06 single point, with a search for lower states, in our DFT code (54 atoms): 12 s on one H200.", "HSE06 relaxation, with a search for lower states, in our DFT code (54 atoms): 12 s on one H200.", "HSE06 band edges of the host in our DFT code (2 atoms): 6 s on 16 vCPUs (AMD EPYC).", "HSE06 relaxation, with a search for lower states, in our DFT code, 12 runs (55 atoms): 414 to 2,514 s each on 8 vCPUs (Intel Xeon).", "DD-RSH-CAM single point, with a search for lower states, in our DFT code (54 atoms): 23 s on one H200.", "DD-RSH-CAM relaxation, with a search for lower states, in our DFT code, 2 runs (54 to 55 atoms): 14 to 37 s each on one H100.", "DD-RSH-CAM band edges of the host in our DFT code (2 atoms): 7 s on 16 vCPUs (AMD EPYC).", "DD-RSH-CAM relaxation, with a search for lower states, in our DFT code, 12 runs (55 atoms): 421 to 3,448 s each on 8 vCPUs (AMD EPYC, Intel Xeon).", "HSE06 relaxation, with a search for lower states, in our DFT code (55 atoms): 14 s on one H100.", "HSE06 single point, with a search for lower states, in our DFT code (55 atoms): 193 s on 8 vCPUs (Intel Xeon).", "DD-RSH-CAM single point, with a search for lower states, in our DFT code (55 atoms): 223 s on 8 vCPUs (Intel Xeon).", "HSE06 single point of a reference in our DFT code (1 atoms): 14 s on 8 vCPUs (AMD EPYC).", "r²SCAN single point, with a search for lower states, in our DFT code, 4 runs (54 to 55 atoms): 28 to 126 s each on 8 vCPUs (AMD EPYC, Intel Xeon).", "r²SCAN single point of a reference in our DFT code (1 atoms): 7 s on 8 vCPUs (AMD EPYC).", "G₀W₀ of the host in our DFT code (2 atoms): 6 s on 16 vCPUs (AMD EPYC).", "G₀W₀ of a doped supercell in our DFT code (55 atoms): 164 s on 16 vCPUs (Intel Xeon)."]}